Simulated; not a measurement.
{"formula": "La5Ta2O12", "space_group": "C2/m", "property": "effective masses", "method": {"name": "r²SCAN without spin–orbit coupling or phonons, as the bare bands' conductivity masses, averaged over each edge's carriers at 300 K", "program": "The DFT code and BoltzTraP2 26.3.1"}, "notes": ["A carrier's mass is the harmonic mean over directions.", "The distance to the next band is the least at one k-point, among the states within 0.1 eV of the edge.", "Spin–orbit coupling on its heavy atoms can change the masses markedly.", "The moments are held in their order, which a real crystal may have lost at 300 K. Another order, even of nearly the same energy, can halve or double a heavy mass.", "Values are capped at 50 mₑ. A heavier mass is only rough, and the interpolation's noise can make it far too light.", "The remaining notes are on the crystal's structure and ground state.", "r²SCAN can choose the wrong magnetic order, or give one to a crystal that really has none."], "caution": "Some of these results are doubtful; see the notes after them.", "structure": {"cell": {"a": 12.988, "b": 6.112, "c": 7.846, "beta": 107.43}, "sites": [["La", "2a", 0, 0, 0], ["La", "4i", 0.3072, 0, 0.1406], ["La", "4i", 0.3077, 0, 0.6685], ["Ta", "4h", 0, 0.2348, 0.5], ["O", "4i", 0.0014, 0, 0.6844], ["O", "4i", 0.499, 0, 0.6717], ["O", "8j", 0.156, 0.2494, 0.0788], ["O", "8j", 0.1576, 0.2606, 0.5777]], "relaxed_in": "r²SCAN", "starting_structure": "a calculated one from the Alexandria database"}, "values": {"electron_mass_mₑ": 6.4, "electron_masses_by_direction_mₑ": {"along b": 2.9, "at 2° from c": 8.7, "at 2° from the normal to the bc plane": "over 50"}, "electron_density_of_states_mass_mₑ": 10, "effective_density_of_conduction_states_at_300_K_per_cm3": 8.5e+20, "distance_to_the_next_conduction_band_of_its_spin_eV": 0.24, "hole_mass_mₑ": 7.0, "hole_masses_by_direction_mₑ": {"along b": 2.5, "at 2° from c": "over 50", "at 2° from the normal to the bc plane": "over 50"}, "hole_density_of_states_mass_mₑ": 11, "effective_density_of_valence_states_at_300_K_per_cm3": 9e+20, "distance_to_the_next_valence_band_of_its_spin_eV": 2.86}, "ground_state": {"method": "r²SCAN", "program": "dft", "energy_above_hull_meV_per_atom": 38, "magnetic_order": "antiferromagnetic"}, "notes_on_the_results": {"notes": ["Electrons: 2.86 mₑ along b, 8.71 at 2° from c and 200 at 2° from the normal to the bc plane, with a harmonic mean of 6.40. Their density-of-states mass, with all bands and valleys, is 10.5 mₑ. At the edge's own wavevector, the next band of its spin lies 0.44 eV higher. Among the states within 0.1 eV of the edge, that vertical distance falls to about 0.24 eV.", "Holes: 2.45 mₑ along b, 50 at 2° from c and 750 at 2° from the normal to the bc plane, with a harmonic mean of 7.00. Their density-of-states mass, with all bands and valleys, is 10.9 mₑ. At the edge's own wavevector, the next band of its spin lies 3.07 eV lower. Among the states within 0.1 eV of the edge, that vertical distance falls to about 2.86 eV.", "The gap of these bands, 0.89 eV, is well under HSE06's, 1.67, so their edges may be other states than the real ones, or have other shapes.", "The magnetic cell is twice as large as the crystal's primitive cell. That folds the bands, so the next band can be the same one, brought from another wavevector.", "The remaining notes are on the crystal's structure and ground state.", "Where a spin is spread over several atoms, as here, the gap in r²SCAN was typically about half of HSE06's in our tests."], "on_the_method": {"known_error": "We have no test on magnets or on bands as narrow as its electrons' and holes', whose masses depend strongly on the functional, and whose real carriers often hop as small polarons."}}, "run_times": {"this_property": ["r²SCAN single point with band energies, 6 runs (38 atoms, 72 k-points, spin-polarised): from 93 s (bands at 7 k-points) to 8.6 min (bands at 320 k-points) on 16 vCPUs (AMD EPYC), summing to 28 min.", "BoltzTraP2, band interpolation and Boltzmann transport (38 atoms, 6 bands, 330 irreducible k-points): 4 s on 4 vCPUs (Intel Xeon).", "Together these used 7.5 vCPU-hours."]}}